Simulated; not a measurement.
{"formula": "Zn2TeSe", "space_group": "P-4m2", "property": "barrier to an ion's migration", "of": {"ion": "Zn", "charge": 2, "mechanism": "vacancy", "path": "the easiest that leads in all three directions"}, "method": {"name": "r²SCAN+rVV10 in a supercell, on paths from nudged elastic bands in the learned potential PET-MAD", "program": "The DFT code, with UPET 0.3.1 and ASE 3.30 for the paths", "known_error": "For doubly charged ions in crystals without moments we have compared only four barriers with measurements, which plain r²SCAN missed by 0.1 to 0.3 eV, three of them too low."}, "notes": ["The barrier is the least energy, above the lowest form of one isolated vacancy, at which the hops that were found join into one network in three directions. The energy to make the vacancy, its binding to other defects, and zero-point motion are left out.", "The supercell has 64 atoms and repeats every 11.7 Å, with the crystal's lattice held. The vacancy is made by removing Zn²⁺, against a uniform background charge, so no polaron goes with it.", "The potential's own values, the neighbours at the saddle and the size corrections come from structures that the learned potential PET-MAD relaxed and DFT didn't. The potential was trained on r²SCAN, and has no notion of charge.", "Each energy has its own size correction, for the strain between the defect and its periodic copies, which the potential finds in a cell of 320 atoms. By a sum over point charges, the charge's interaction with its copies makes the barrier too high by about 0.5 eV divided by the static permittivity, which wasn't calculated.", "Fixed settings of the search for hops, unless a run says otherwise: BFGS relaxes the defect's forms to 0.015 eV/Å or for 150 steps, whichever comes first. A band starts with 5 to 9 images between its ends, and has springs of 1 eV/Å² and the improved tangent. FIRE moves it to 0.3 eV/Å or for 25 steps, and then, with its top image climbing and looser limits for the others, to 0.04 eV/Å or for 80 steps. A band that passes a resting place is split there. A top image that hasn't settled is then moved on its own, by BFGS. A hop is given up if its ends relax to other places, if over 0.12 eV/Å is left on its top image, or if an atom jumps over 2.2 Å between images. In a larger cell BFGS relaxes each form and saddle to 0.01 eV/Å or for 110 steps, with a saddle kept from moving along its band. Any band still running 120 minutes into the search is stopped, and so is any relaxation at 180 minutes.", "Fixed settings of DFT's correction of a hop: it takes up to 10 quasi-Newton steps, which start from the potential's force constants and move no atom over 0.2 Å. They end once the next is predicted to change the energy by under 0.02 eV, or 0.06 after the last that is allowed, and that change is added. A saddle whose first forces reach 0.15 eV/Å (rms) is also tested by a step off it, if any step is left.", "The values leave out spin–orbit coupling.", "The remaining notes are on the crystal's structure and ground state.", "The gap in r²SCAN+rVV10 is typically 20 to 30% too narrow, by our tests.", "With spin–orbit coupling a gap in r²SCAN+rVV10 is usually too narrow, so it needn't be nearer the real one than the gap without."], "caution": "The crystal's structure or ground state is in some doubt; see the notes after the results.", "structure": {"cell": {"a": 4.152, "c": 5.847}, "sites": [["Zn", "2g", 0, 0.5, 0.2686], ["Te", "1a", 0, 0, 0], ["Se", "1c", 0.5, 0.5, 0.5]], "relaxed_in": "r²SCAN+rVV10", "starting_structure": "an ordered model of a disordered alloy, made by putting other elements into a structure from the Materials Project or the Crystallography Open Database and relaxing it with the learned potential PET-OMat"}, "values": {"barrier_in_all_three_directions_eV": 1.24, "hops_calculated_in_DFT": [{"between": "two Zn sites", "length_Å": 4.3, "direction": "along ⟨111⟩", "saddle_above_the_lowest_form_eV": 1.16}, {"between": "two Zn sites", "length_Å": 3.99, "direction": "along ⟨111⟩", "saddle_above_the_lowest_form_eV": 1.24}], "neighbours_of_the_moving_ion": {"at_the_limiting_saddle": "1 Se at 2.34 Å and 2 Te at 2.82 Å", "nearest_other_atom_there": "Se at 2.97 Å", "nearest_Se_there_had_they_not_moved": "2.00 Å", "nearest_Se_when_it_is_on_its_lattice_site": "2 at 2.48 Å"}, "size_correction_in_the_barrier_eV": -0.03, "by_the_learned_potential_alone": {"barrier_in_all_three_directions_eV": 1.32, "energies_along_the_limiting_hop_without_size_correction_eV": [0.0, 0.19, 0.67, 1.12, 1.36, 1.17, 0.74, 0.22, 0.01], "limiting_hop_bows_by_Å": 0.6}}, "ground_state": {"method": "r²SCAN+rVV10", "program": "dft", "energy_above_hull_meV_per_atom": 25, "magnetic_order": "none"}, "notes_on_the_results": {"notes": ["For the lowest vacancy, the limiting saddle and the other saddle, DFT's energy is that of a structure which the potential relaxed and DFT didn't, since DFT's forces on it were already small.", "On the potential's vacancy and saddle, r²SCAN+rVV10 found forces of 0.06 eV/Å (rms), so small that the energy to be gained by relaxing was only estimated.", "The easiest path, which crosses the crystal along a, or along a like direction in a separate row, takes 0.95 eV, by a calculation that rests partly on structures which only the potential relaxed.", "In the supercell the potential has 1.18 eV for the saddle that limits its own easiest path, and on the same structures, with no atom moved, a second potential, PET-OMat, has 1.00 eV.", "The search follows a limited number of forms and hops, and can miss a lower path. Of 6 candidate hops, all were followed to a saddle.", "The remaining notes are on the crystal's structure and ground state.", "Another structure of this formula, one from Alexandria in space group I-42d, lies 11 meV per atom below the crystal."]}, "run_times": {"this_property": ["The learned potential PET-MAD, relaxations and nudged elastic bands for a vacancy's hops (63 atoms, at least 6 paths, minima and saddles relaxed again with 319 atoms): 3.6 min on 16 vCPUs (Intel Xeon).", "The learned potential PET-MAD, finite-difference Hessian to precondition DFT's steps, 3 runs (63 atoms): 57 to 67 s each on 4 vCPUs (AMD EPYC), summing to 3.2 min.", "r²SCAN+rVV10 single point, 3 runs (63 atoms, 1 k-point, charged cell): 34 to 47 s each on 4 vCPUs (AMD EPYC), summing to 2.1 min.", "Together these used 79 vCPU-minutes."]}}